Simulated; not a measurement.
{"formula": "La4IrCu3", "space_group": "Pmm2", "property": "Mössbauer parameters", "of": {"nucleus": "193Ir"}, "method": {"name": "r²SCAN", "program": "dft", "known_error": "These runs use the DFT code's usual PAW data, as the ground state did."}, "notes": ["The hyperfine field rests on the calculated magnetic order, leaves out its orbital and dipolar parts, which can be as large, and isn't given as a value. It has hardly been tested at this nucleus, and may be several times off.", "Spin–orbit coupling is left out, which can move the gradients at and beside Ir. In our tests it moved some heavy elements' by next to nothing, and Bi's in Bi₂Se₃ by over half.", "The gradients are those of the magnetic state, whose order, uneven filling of the orbitals or slight distortion can give a site a gradient or an asymmetry that the structure's symmetry forbids."], "caution": "The crystal's structure or ground state is in some doubt; see the notes after the results.", "structure": {"cell": {"a": 4.043, "b": 4.555, "c": 10.79}, "sites": [["La", "1a", 0, 0, 0], ["La", "1b", 0, 0.5, 0.2885], ["La", "1c", 0.5, 0, 0.5227], ["La", "1d", 0.5, 0.5, 0.7882], ["Ir", "1a", 0, 0, 0.7311], ["Cu", "1b", 0, 0.5, 0.5825], ["Cu", "1c", 0.5, 0, 0.2084], ["Cu", "1d", 0.5, 0.5, 0.084]], "relaxed_in": "r²SCAN", "starting_structure": "a calculated one from the Alexandria database"}, "values": {"sites": {"Ir": {"isomer_shift_mm_per_s": 2.41, "quadrupole_splitting_mm_per_s": -3.34, "Vzz_1e21_V_per_m2": -21.7, "asymmetry": 0.08, "Vzz_axis": "along b", "contact_hyperfine_field_T": null}}}, "ground_state": {"method": "r²SCAN", "program": "dft", "energy_above_hull_meV_per_atom": 42, "magnetic_order": "ferromagnetic", "kind_of_order_is_decided_in_this_method": false}, "notes_on_the_results": {"notes": ["The parameters are for atoms at rest. Velocities are for the γ ray of 73 keV. The splitting has the sign of eQVzz, for the ground level's tabulated quadrupole moment Q of +751 mb (Stone, IAEA, INDC(NDS)-0833, 2021).", "At Ir the calculation gives a contact hyperfine field of +5.4 T, counted as positive along the crystal's net spin moment.", "By Löwdin's projections in the DFT code, Ir's d orbitals hold 8.13 electrons, and dxy + dx²−y² − (dxz + dyz)/2 − dz² is 0.00, with z along the axis of Vzz. These counts move charge from anions to cations, so they compare only between sites with like neighbours, and to about 0.03 electron. A positive imbalance makes Vzz more positive, but uneven p orbitals, which aren't counted, often outweigh it.", "The isomer shift is against Ir metal, from the density at the nucleus by a straight line that is fitted to the measured shifts of 7 sites. So few sites make the known error itself unsure, and five of them are complex ions, which we calculated in salts of our own choice.", "The remaining notes are on the crystal's structure and ground state.", "The magnetic order is undecided, since the lowest states are too close to rank with confidence. DFT often gives a metal weak moments that the real one lacks, so this one's may not be real."]}, "run_times": {"this_property": ["r²SCAN single point with electric field gradients (8 atoms, 1,950 k-points, spin-polarised): 6.2 min on 16 vCPUs (Intel Xeon).", "r²SCAN single point with electric field gradients on a coarser k-mesh as a check (8 atoms, 960 k-points, spin-polarised): 3.7 min on 16 vCPUs (Intel Xeon).", "r²SCAN single point (8 atoms, 432 k-points, spin-polarised): 65 s on 16 vCPUs (AMD EPYC).", "Together these used 2.9 vCPU-hours."]}}